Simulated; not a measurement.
{"formula": "Zr2NiIr", "space_group": "P2_1/m", "property": "electric field gradients and quadrupole couplings", "method": {"name": "r²SCAN", "program": "our DFT code", "known_error": "These runs use's own PAW data, which differ from the ground state's."}, "notes": ["The gradients are for atoms at rest. Vzz is the tensor's principal value of largest size. A coupling is the size of eQVzz/h, for the isotope's tabulated quadrupole moment Q (Stone, IAEA, INDC(NDS)-0833, 2021). A site's number counts its element's sites in the structure's order.", "Spin–orbit coupling is left out, which can move the gradients at and beside Ir. In our tests it moved some heavy elements' by next to nothing, and Bi's in Bi₂Se₃ by over half."], "caution": "Some of these results are doubtful; see the notes after them.", "structure": {"cell": {"a": 5.297, "b": 4.189, "c": 6.632, "beta": 107.61}, "sites": [["Zr", "2e", 0.213, 0.25, 0.4317], ["Zr", "2e", 0.2227, 0.25, 0.933], ["Ni", "2e", 0.6766, 0.25, 0.3008], ["Ir", "2e", 0.6743, 0.25, 0.7873]], "relaxed_in": "r²SCAN", "starting_structure": "a calculated one from the Open Quantum Materials Database"}, "values": {"sites": {"Zr1": {"Vzz_1e21_V_per_m2": 2.54, "asymmetry": 0.01, "isotope": "91Zr", "quadrupole_coupling_size_MHz": 10.8, "highest_NQR_line_MHz": 3.24}, "Zr2": {"Vzz_1e21_V_per_m2": -2.93, "asymmetry": 0.3, "isotope": "91Zr", "quadrupole_coupling_size_MHz": 12.5, "highest_NQR_line_MHz": 3.67}, "Ni": {"Vzz_1e21_V_per_m2": 3.08, "asymmetry": 0.67, "isotope": "61Ni", "quadrupole_coupling_size_MHz": 12.1, "highest_NQR_line_MHz": 6.46}, "Ir": {"Vzz_1e21_V_per_m2": 24.6, "asymmetry": 0.27, "Vzz_axis": "along c", "isotope": "191Ir", "quadrupole_coupling_size_MHz": 485, "highest_NQR_line_MHz": 245}}}, "ground_state": {"method": "r²SCAN", "program": "our DFT code", "energy_above_hull_meV_per_atom": 0, "magnetic_order": "none"}, "notes_on_the_results": {"notes": ["By Löwdin's projections in our DFT code, Ir's d orbitals hold 8.05 electrons, and dxy + dx²−y² − (dxz + dyz)/2 − dz² is −0.03, with z along the axis of Vzz. These counts move charge from anions to cations, so they compare only between sites with like neighbours, and to about 0.03 electron. A positive imbalance makes Vzz more positive, but uneven p orbitals, which aren't counted, often outweigh it.", "The gradient at Ir is less sure than the known error says.", "The gradient at Ni is less sure than the known error says. In our repeats of gradients over 0.3 × 10²¹ V/m² that passed our other checks, our DFT code's and VASP's sizes differed by over a quarter at 17 of 48 sites of Ni, against 4% of the sites of most other elements.", "At Zr1, Zr2 and Ni, a coarser mesh of k-points may change the gradient by up to a quarter, or by 0.04 × 10²¹ V/m² where it is small."]}, "run_times": {"this_property": ["Our DFT code, r²SCAN single point with electric field gradients (8 atoms, 2,808 k-points): 57 s on 16 vCPUs (Intel Xeon).", "Our DFT code, r²SCAN single point with electric field gradients on a coarser k-mesh as a check (8 atoms, 1,280 k-points): 2.6 min on 4 vCPUs (Intel Xeon).", "Our DFT code, r²SCAN single point (8 atoms, 616 k-points): 16 s on 16 vCPUs (AMD EPYC).", "Together these used 30 vCPU-minutes."]}}